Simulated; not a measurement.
{"material": "Ni2ScAl", "space_group": "Fm-3m (225)", "method": "Plane-wave PAW DFT in our DFT code, on a perfect, fully ordered crystal, which may really be disordered, or stable only at another pressure or temperature. The main method, r²SCAN, relaxed it at 0 K within its space group, and searched its primitive cell for a lower electronic or magnetic state. Its Fermi surface is in r²SCAN, PBEsol, LAK (the meta-GGA of Lebeda, Aschebrock and Kümmel) and HSE06, all from that structure and any moments, with no further search. Spin–orbit coupling is left out unless it's named. The interpolated bands were cut into sheets at a row of energies, for a thermal mean at 295 K, and Chambers's formula was summed over the electrons' semiclassical orbits on them, without magnetic breakdown. Except in any section on phonons, the scattering isn't calculated. Every state is assumed to have either the same mean free path λ or the same relaxation time, whose size then cancels from the weak-field Hall coefficient.", "definitions": "The Hall tensor R is that of E = (R B) × J, and is negative for electrons. Its mean is a third of its trace. The Hall density is 1/|eR|, from that mean, and counts the carriers only for a single round pocket. ρλ is the resistivity times an equal path, and its mean is that of the mean conductivity. The Hall mobility is the size of the mean R over the mean resistivity, so in an anisotropic metal it mixes directions. It's left out where the anisotropy is extreme, or puts it above the mobility for every choice of axes. The ballistic conductance is per area of the named plane. x lies along a, y in the plane of a and b, and z at right angles to both.", "tests": "Our tests, as shares of a Hall tensor's largest component (or of 0.5e-10 m³/C, if that is more), for assumed scattering: in the main method, finer meshes and sheets moved about 4,000 metals' tensors at 0 K by a median 0.3%, about one in 100 by over 10%, and the worst by 56%. Our own sum over the triangles stands in for the orbits where the usual sheets failed, where ρλ differs over tenfold between directions, or where the tensors at 0 and 295 K lie very far apart. In PBEsol, VASP with BoltzTraP2 repeated 131 cells of up to 8 atoms within a median 2.5% for equal paths and 5% for equal times, though a tenth were over about 20% off, and the worst 73%. The finer settings moved the mean transverse magnetoresistance at 100 T nm by a median 0.3% of itself and up to 20%, where it's over 0.001%. HSE06's k-mesh is twice as coarse as the others', and neither it nor the phonons' meshes were tested.", "lab_check": "Our Hall coefficients missed their lab check, which was fixed beforehand for equal paths. In 15 nonmagnetic compounds at room temperature, two of them silicides and none an aluminide, the main method's differed from the measured ones by a median 59%, with one sign wrong, and 5 of 14 elements' signs were wrong too. For equal times the compounds' differed by 57%, with no sign wrong. With the phonons' own scattering they differed by 39%, with no sign wrong, in the 14 that gave a value. Most of the measurements are of films or were read off figures, and three doubtful ones were left out. Other studies of three of our worst misses, which we looked for only afterwards, differ from those used by up to tenfold and lie nearer to ours, so these figures may overstate our errors up to twofold.", "series": ["Crystals in Fm-3m with 1 Al, 2 Ni and 1 X in the primitive cell: Hall coefficients", "Crystals in Fm-3m with 2 Ni, 1 Sc and 1 X in the primitive cell: Hall coefficients", "Crystals in Fm-3m with 1 Al, 1 Sc and 2 X in the primitive cell: Hall coefficients"], "doubts": ["Some of these results are doubtful; see the notes after them."], "with_the_phonons'_scattering": {"method": "The linearised Boltzmann equation was solved at 295 K, at each functional's own 0 K lattice and without spin–orbit coupling, with harmonic phonons and their couplings from density-functional perturbation theory. It leaves out thermal expansion, anharmonicity, defects and all other scattering. The mean free path is ρλ over the resistivity, averaged over three axes.", "by_method": {"r²SCAN": {"Hall_coefficient_1e-10_m3_C": 1.74, "resistivity_uohm_cm": 13.6, "mean_free_path_nm": 6.61, "Hall_mobility_cm2_V_s": 13.0, "cell_lengths_A": [6.008, 6.008, 6.008]}, "PBEsol": {"Hall_coefficient_1e-10_m3_C": 1.41, "resistivity_uohm_cm": 12.9, "mean_free_path_nm": 6.87, "Hall_mobility_cm2_V_s": 11.0, "cell_lengths_A": [5.982, 5.982, 5.982]}, "RPBE": {"Hall_coefficient_1e-10_m3_C": 1.49, "resistivity_uohm_cm": 14.1, "mean_free_path_nm": 6.48, "Hall_mobility_cm2_V_s": 11.0, "cell_lengths_A": [6.116, 6.116, 6.116]}}, "the_resistivity's_lab_check": "This method missed its lab check. At room temperature the main method differed from the measured phonon-limited resistivities of 10 compounds by a factor of 1.6 on average (7 too low). Studies of one compound can differ by 70%. It differed from 16 less certain values, most of which include defects' resistance, by a factor of 1.9 on average (15 too low)."}, "Hall_coefficient_at_295_K_for_assumed_scattering_1e-10_m3_C": {"r²SCAN": {"equal_mean_free_paths": 1.29, "equal_relaxation_times": 0.954}, "PBEsol": {"equal_mean_free_paths": 1.27, "equal_relaxation_times": 0.821}, "LAK": {"equal_mean_free_paths": 1.29, "equal_relaxation_times": 1.13}, "HSE06": {"equal_mean_free_paths": 1.42, "equal_relaxation_times": 0.801}}, "its_mean_for_equal_paths": {"sign": "All 4 methods with a value have it positive, though they share that assumption.", "range_across_methods_1e-10_m3_C": 0.15, "as_percent_of_their_mean_size": 11.0}, "from_that_mean": {"r²SCAN": {"sign": "as of holes", "Hall_density_1e22_per_cm3": 4.84, "Hall_density_per_atom": 0.656, "Hall_mobility_for_each_nm_of_path_cm2_V_s": 1.44}, "PBEsol": {"sign": "as of holes", "Hall_density_1e22_per_cm3": 4.91, "Hall_density_per_atom": 0.666, "Hall_mobility_for_each_nm_of_path_cm2_V_s": 1.42}, "LAK": {"sign": "as of holes", "Hall_density_1e22_per_cm3": 4.85, "Hall_density_per_atom": 0.657, "Hall_mobility_for_each_nm_of_path_cm2_V_s": 1.42}, "HSE06": {"sign": "as of holes", "Hall_density_1e22_per_cm3": 4.38, "Hall_density_per_atom": 0.594, "Hall_mobility_for_each_nm_of_path_cm2_V_s": 1.62}}, "by_band_in_r²SCAN_for_equal_paths": {"about": "The bands near the Fermi level, upwards in energy, but for those with next to no part. Two that a screw axis sticks together on a face of the zone count as one.", "bands": [{"percent_of_the_conductivity": 55.9, "part_of_the_mean_Hall_coefficient_1e-10_m3_C": 2.04}, {"percent_of_the_conductivity": 44.1, "part_of_the_mean_Hall_coefficient_1e-10_m3_C": -0.755}]}, "magnetoresistance": {"about": "The rise of the resistivity in a field, in % and to no finer than 0.001, for equal paths. It depends only on the field times the path. A mean is over fields and currents along x, y and z. These values have no lab check.", "transverse_mean": {"r²SCAN": {"100 T nm": 0.78, "1000 T nm": 24.0}, "PBEsol": {"100 T nm": 0.83, "1000 T nm": 26.0}, "LAK": {"100 T nm": 0.73, "1000 T nm": 23.0}, "HSE06": {"100 T nm": 0.77, "1000 T nm": 24.0}}, "longitudinal_mean": {"r²SCAN": {"100 T nm": 0.21, "1000 T nm": 4.4}, "PBEsol": {"100 T nm": 0.23, "1000 T nm": 4.8}, "LAK": {"100 T nm": 0.19, "1000 T nm": 3.9}, "HSE06": {"100 T nm": 0.22, "1000 T nm": 5.7}}}, "Fermi_surface": {"r²SCAN": {"rho_lambda_1e-16_ohm_m2": 8.97, "mean_speed_1e5_m_s": 5.35, "ballistic_conductance_1e15_S_m2": {"(001)": 0.704, "(110)": 0.839, "(111)": 0.924}}, "PBEsol": {"rho_lambda_1e-16_ohm_m2": 8.92, "mean_speed_1e5_m_s": 5.19, "ballistic_conductance_1e15_S_m2": {"(001)": 0.711, "(110)": 0.844, "(111)": 0.929}}, "LAK": {"rho_lambda_1e-16_ohm_m2": 9.06, "mean_speed_1e5_m_s": 5.14, "ballistic_conductance_1e15_S_m2": {"(001)": 0.693, "(110)": 0.829, "(111)": 0.916}}, "HSE06": {"rho_lambda_1e-16_ohm_m2": 8.79, "mean_speed_1e5_m_s": 6.92, "ballistic_conductance_1e15_S_m2": {"(001)": 0.73, "(110)": 0.858, "(111)": 0.94}}}, "at_0_K": {"Hall_coefficient_1e-10_m3_C": {"r²SCAN": {"equal_mean_free_paths": 1.29, "equal_relaxation_times": 0.958}}, "largest_change_of_a_component_with_finer_meshes_and_sheets_in_r²SCAN": {"equal_mean_free_paths": {"1e-10_m3_C": 0.001, "percent_of_the_largest_component": 0.1}, "equal_relaxation_times": {"1e-10_m3_C": 0.004, "percent_of_the_largest_component": 0.4}}}, "copper_calculated_likewise": {"Hall_coefficient_at_295_K_1e-10_m3_C": {"with_the_phonons'_scattering": {"r²SCAN": -0.399, "PBEsol": -0.389, "RPBE": -0.477}, "equal_mean_free_paths": {"r²SCAN": -0.357, "PBEsol": -0.358, "LAK": -0.35, "HSE06": -0.375}, "equal_relaxation_times": {"r²SCAN": -0.452, "PBEsol": -0.453, "LAK": -0.444, "HSE06": -0.472}}, "transverse_magnetoresistance_at_100_T_nm_percent": {"r²SCAN": 0.027, "PBEsol": 0.027, "LAK": 0.027, "HSE06": 0.028}}, "structure_in_r²SCAN": {"conventional_cell": {"lengths_A": [6.0077, 6.0077, 6.0077], "angles_deg": [90.0, 90.0, 90.0]}, "primitive_vectors_A": [[0.0, 3.0039, 3.0039], [3.0039, 0.0, 3.0039], [3.0039, 3.0039, 0.0]], "fractional_sites": [["Sc", 0.5, 0.5, 0.5], ["Al", 0.0, 0.0, 0.0], ["Ni", 0.25, 0.25, 0.25], ["Ni", 0.75, 0.75, 0.75]]}, "notes_on_the_results": {"doubts": ["In HSE06 the program warned of a possible lower state, with a gap or unpaired spins, though true metals can get that warning too. None was searched for."]}, "run_times": ["r²SCAN relaxation of the crystal, with a search for lower electronic states, in our DFT code (4 atoms): 27 s on 32 vCPUs (AMD EPYC).", "r²SCAN Fermi sheets at 295 K, with their orbits in a magnetic field, in our DFT code (4 atoms): 170 s on 16 vCPUs (AMD EPYC 9R45).", "r²SCAN Fermi sheets at 0 K, with their orbits in a magnetic field, in our DFT code, 2 runs (4 atoms): 13 to 52 s each on 16 vCPUs (AMD EPYC, AMD EPYC 9755).", "PBEsol Fermi sheets at 295 K, with their orbits in a magnetic field, in our DFT code (4 atoms): 189 s on 16 vCPUs (Intel Xeon).", "LAK Fermi sheets at 295 K, with their orbits in a magnetic field, in our DFT code (4 atoms): 63 s on 16 vCPUs (AMD EPYC 9R45).", "HSE06 Fermi sheets at 295 K, with their orbits in a magnetic field, in our DFT code (4 atoms): 189 s on 16 vCPUs (AMD EPYC 9755).", "r²SCAN phonons and their Hall coefficient, in our DFT code (4 atoms): 217 s on 32 vCPUs (AMD EPYC).", "PBEsol relaxation of the crystal, with a search for lower electronic states, in our DFT code (4 atoms): 27 s on 32 vCPUs (AMD EPYC).", "PBEsol phonons and their Hall coefficient, in our DFT code (4 atoms): 430 s on 32 vCPUs (AMD EPYC 9755).", "RPBE relaxation of the crystal, with a search for lower electronic states, in our DFT code (4 atoms): 34 s on 32 vCPUs (Intel Xeon).", "RPBE phonons and their Hall coefficient, in our DFT code (4 atoms): 342 s on 32 vCPUs (AMD EPYC 9755)."]}